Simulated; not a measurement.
{"formula": "NaVF6", "space_group": "C2/m", "property": "electric field gradients and quadrupole couplings", "method": {"name": "r²SCAN", "program": "dft", "known_error": "In our tests on 74 crystals, 83 quadrupole couplings of various elements lay typically 10% from the measured ones, and within 25% four times in five, though small ones can be far off."}, "notes": ["The gradients are for atoms at rest. Vzz is the tensor's principal value of largest size. A coupling is the size of eQVzz/h, for the isotope's tabulated quadrupole moment Q (Stone, IAEA, INDC(NDS)-0833, 2021). A site's number counts its element's sites in the structure's order.", "The remaining notes are on the crystal's structure and ground state.", "The gap of a halide in r²SCAN is typically 25 to 35% too narrow, by our tests."], "structure": {"cell": {"a": 9.574, "b": 5.746, "c": 5.522, "beta": 125.01}, "sites": [["Na", "2a", 0, 0, 0], ["V", "2d", 0, 0.5, 0.5], ["F", "4i", 0.2827, 0, 0.3773], ["F", "8j", 0.0466, 0.281, 0.7644]], "relaxed_in": "r²SCAN", "starting_structure": "a guess, made by putting other elements into another crystal's structure, and relaxing or resizing it with learned potentials"}, "values": {"sites": {"Na": {"Vzz_1e21_V_per_m2": -0.047, "asymmetry": 0.78, "Vzz_axis": "along b", "isotope": "23Na", "quadrupole_coupling_size_MHz": 0.119, "highest_NQR_line_MHz": 0.065}, "V": {"Vzz_1e21_V_per_m2": -0.068, "asymmetry": 0.03, "isotope": "51V", "quadrupole_coupling_size_MHz": 0.086, "highest_NQR_line_MHz": 0.018}, "F1": {"Vzz_1e21_V_per_m2": 7.2, "asymmetry": 0.03}, "F2": {"Vzz_1e21_V_per_m2": 7.3, "asymmetry": 0.02}}}, "ground_state": {"method": "r²SCAN", "program": "dft", "energy_above_hull_meV_per_atom": 0, "magnetic_order": "none"}, "run_times": {"this_property": ["r²SCAN single point with electric field gradients (8 atoms, 300 k-points): 12 s on 4 vCPUs (Intel Xeon)."]}}